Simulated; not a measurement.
{"material": "amorphous Si₆₄Al₃₁Ca₅ oxide", "family": "silicate glasses and oxynitrides", "design": {"base": "Si", "second": "Ca", "second_percent": 5, "third": "Al", "third_percent": 31, "fourth": null, "fourth_percent": 0, "nitrogen": 0}, "nominal_atomic_percent": {"Al": 11.09, "Ca": 1.79, "O": 64.22, "Si": 22.9}, "method": "One cell of this glass, which learned potentials quenched from the melt and DFT then relaxed. One cell's values scatter about the glass's. Springs kept the hot anions from pairing. So fast a quench leaves more disorder than a real glass has, and the composition may really crystallise or unmix. VASP then calculated the cells in r²SCAN+rVV10 at one k-point, without spin. A cell counts as relaxed if no force is over 0.15 eV/Å. A learned potential proposes how the ions follow a strain or a field, and directions in which it slides are pinned. That can leave one cell's modulus a fifth too high. The moduli are Voigt's averages, an upper bound. Neighbours are counted within 1.32 times the cation's usual distance to its three nearest anions, and their means are over the cations. The mean bond length averages each kind of bond's median. The formation energy is from the elements' crystals and molecules, whose runs had their own cutoff and k-meshes, with no correction. The electrons' responses are plain r²SCAN's. The spectrum is of independent electrons on a finer mesh, with the empty bands raised by HSE06's shift. Tauc's line is fitted where α is 30,000 to 200,000 per cm, and no gap is given where it ends well below the cells' lowest transitions. The index is at 633 nm, from ε∞ in a finite field, with that spectrum's dispersion.", "check_against_measurements": {"summary": "Against measurements on dense films and bulk glasses of oxides and oxynitrides, this method's mean error, and its root-mean-square error in a change, were: density 1% low and 5% (45 cases); Young's modulus 18% low and 21% (29 cases); index 1% high and 3% (34 cases); dielectric constant κ 3% low and 37% (76 cases); Tauc gap 13% low and 23% (31 cases, and 1 with no value). Over amorphous materials of all sorts, they were 1% high and 2% for 50 bond lengths, and 1% high and 13% for 53 coordination numbers. No formation energy or thermal conductivity was compared.", "properties": {"density": {"bar": "met", "least_change_taken_as_resolved": "12%"}, "Young's modulus": {"bar": "missed, with an error in a change of 21% (23% among films), against a bar of 11% and 64% for predicting no change", "least_change_taken_as_resolved": "26%"}, "refractive index": {"bar": "missed, with an error in a change of 4.1% among films, against a bar of 3.5% and 19% for predicting no change", "least_change_taken_as_resolved": "7%"}, "dielectric constant κ": {"bar": "missed, with an error in a change of 37% (45% among films), against a bar of 15% and 90% for predicting no change", "least_change_taken_as_resolved": "57%"}, "Tauc gap": {"bar": "missed, with an error in a change of 23%, against a bar of 9% and 39% for predicting no change", "least_change_taken_as_resolved": "26%"}, "mean bond length": {"bar": "missed, with an error in a change of 2.7% among films, against a bar of 2% and 22% for predicting no change", "least_change_taken_as_resolved": "4%"}, "mean coordination number": {"bar": "missed, with an error in a change of 13% (15% among films), against a bar of 10% and 69% for predicting no change", "least_change_taken_as_resolved": "17%"}}}, "atoms_in_the_cell": {"Al": 10, "Ca": 2, "O": 63, "Si": 23}, "density_g_per_cm3": 2.308, "youngs_modulus_gpa": 74.967, "mean_coordination": 4.171, "mean_bond_length_angstrom": 1.737, "formation_energy_ev_per_atom": -3.031, "static_dielectric_constant": 4.724, "refractive_index": 1.492, "tauc_gap_ev": 6.99, "bulk_modulus_gpa": 47.268, "shear_modulus_gpa": 30.335, "electronic_dielectric_constant": 2.202, "hse06_gap_between_levels_at_gamma_ev": 5.836, "failures": [], "structure_from_the_learned_potential": {"cubic_cell_side_angstrom": 11.311, "positions_angstrom": {"Al": [[6.235, 0.01, 6.79], [1.325, 5.407, 1.044], [8.998, 8.993, 10.056], [4.139, 5.115, 2.606], [6.992, 9.12, 8.173], [8.341, 9.325, 5.315], [10.885, 0.088, 6.141], [1.992, 0.635, 8.349], [10.63, 9.238, 1.265], [10.287, 6.328, 11.079]], "Ca": [[1.59, 8.862, 6.883], [0.028, 1.52, 0.684]], "O": [[0.812, 6.57, 10.92], [7.529, 3.5, 9.125], [4.137, 2.815, 5.736], [1.631, 1.42, 2.363], [5.274, 7.898, 0.533], [2.686, 0.932, 4.676], [7.369, 1.052, 5.165], [0.319, 8.364, 2.352], [7.084, 1.493, 7.553], [5.024, 3.216, 8.117], [8.763, 8.551, 8.342], [1.355, 5.847, 2.717], [0.417, 10.343, 0.447], [2.863, 4.581, 7.256], [5.939, 7.884, 7.712], [6.937, 6.016, 9.291], [1.36, 3.478, 3.795], [9.39, 5.411, 9.952], [1.485, 3.625, 1.022], [3.633, 3.446, 2.5], [3.369, 5.932, 1.083], [3.688, 5.974, 4.056], [4.409, 6.071, 8.644], [2.535, 2.153, 7.799], [3.045, 8.332, 2.018], [1.882, 10.315, 3.137], [5.18, 1.297, 3.783], [7.083, 3.115, 3.48], [6.213, 5.401, 6.8], [0.884, 0.54, 9.745], [9.991, 10.385, 9.837], [10.009, 2.817, 1.721], [3.119, 7.045, 6.42], [8.734, 7.722, 5.89], [1.951, 6.817, 8.609], [10.702, 5.308, 1.1], [9.394, 10.359, 1.681], [9.834, 8.046, 0.009], [1.203, 5.728, 5.22], [5.087, 10.378, 10.897], [2.015, 8.121, 4.457], [4.696, 0.272, 6.144], [10.425, 4.736, 3.651], [1.002, 11.061, 7.149], [7.923, 9.688, 3.748], [0.117, 0.409, 4.503], [9.65, 1.28, 6.586], [6.893, 9.713, 1.385], [3.005, 7.97, 10.734], [11.15, 7.737, 7.353], [3.464, 11.23, 9.001], [7.28, 9.966, 6.549], [8.674, 5.345, 7.431], [5.716, 1.41, 9.779], [7.464, 0.678, 2.543], [0.976, 9.038, 9.533], [5.838, 5.283, 2.571], [7.216, 9.023, 10.191], [8.356, 4.946, 2.113], [7.623, 5.437, 4.616], [9.943, 9.831, 6.153], [5.929, 10.575, 8.426], [7.989, 3.41, 6.081]], "Si": [[1.662, 7.622, 9.965], [0.691, 4.952, 3.894], [4.174, 1.338, 5.058], [2.549, 6.623, 4.917], [8.219, 1.876, 6.322], [8.192, 5.035, 8.973], [2.107, 3.014, 2.419], [7.946, 10.45, 2.357], [9.849, 4.319, 2.154], [7.174, 4.726, 3.2], [6.1, 9.23, 0.105], [6.321, 2.489, 8.721], [5.896, 6.354, 8.091], [0.265, 10.42, 10.154], [1.504, 0.445, 3.716], [4.947, 11.262, 9.553], [3.092, 6.076, 7.738], [3.72, 7.516, 0.801], [3.623, 3.153, 7.242], [7.666, 5.005, 6.164], [9.76, 8.305, 6.99], [1.77, 8.732, 2.94], [6.764, 1.575, 3.672]]}}, "structure_relaxed_by_dft": {"cubic_cell_side_angstrom": 11.298, "positions_angstrom": {"Al": [[6.233, 0.02, 6.762], [1.33, 5.41, 1.05], [8.985, 8.986, 10.043], [4.127, 5.101, 2.603], [6.986, 9.128, 8.164], [8.329, 9.299, 5.311], [10.865, 0.067, 6.125], [1.983, 0.623, 8.318], [10.633, 9.225, 1.26], [10.277, 6.318, 11.078]], "Ca": [[1.583, 8.825, 6.891], [0.042, 1.585, 0.617]], "O": [[0.809, 6.562, 10.91], [7.52, 3.493, 9.122], [4.121, 2.858, 5.697], [1.606, 1.409, 2.34], [5.274, 7.87, 0.515], [2.673, 0.964, 4.648], [7.342, 1.06, 5.159], [0.35, 8.34, 2.327], [7.076, 1.494, 7.542], [5.021, 3.207, 8.087], [8.753, 8.54, 8.333], [1.364, 5.817, 2.732], [0.427, 10.338, 0.443], [2.849, 4.576, 7.287], [5.925, 7.888, 7.722], [6.946, 6.014, 9.295], [1.332, 3.448, 3.79], [9.4, 5.373, 9.957], [1.483, 3.624, 1.013], [3.617, 3.435, 2.51], [3.349, 5.924, 1.084], [3.704, 5.951, 4.062], [4.413, 6.062, 8.666], [2.533, 2.131, 7.75], [3.083, 8.318, 2.046], [1.894, 10.296, 3.15], [5.169, 1.309, 3.759], [7.085, 3.117, 3.465], [6.212, 5.403, 6.807], [0.877, 0.555, 9.715], [9.967, 10.387, 9.829], [10.01, 2.822, 1.728], [3.135, 7.027, 6.425], [8.699, 7.691, 5.89], [1.963, 6.832, 8.609], [10.701, 5.316, 1.12], [9.38, 10.323, 1.666], [9.832, 8.037, 0.001], [1.222, 5.696, 5.239], [5.07, 10.356, 10.877], [2.013, 8.091, 4.463], [4.693, 0.329, 6.139], [10.4, 4.742, 3.668], [0.995, 11.027, 7.13], [7.917, 9.679, 3.748], [0.104, 0.397, 4.489], [9.635, 1.259, 6.572], [6.87, 9.699, 1.387], [2.981, 7.99, 10.748], [11.131, 7.685, 7.342], [3.442, 11.205, 8.991], [7.272, 9.958, 6.536], [8.673, 5.343, 7.429], [5.701, 1.406, 9.769], [7.461, 0.675, 2.535], [0.96, 9.039, 9.508], [5.826, 5.274, 2.536], [7.207, 9.021, 10.172], [8.348, 4.954, 2.102], [7.598, 5.432, 4.604], [9.933, 9.792, 6.146], [5.914, 10.573, 8.4], [7.993, 3.415, 6.076]], "Si": [[1.649, 7.63, 9.962], [0.686, 4.933, 3.912], [4.161, 1.372, 5.034], [2.563, 6.599, 4.926], [8.209, 1.879, 6.314], [8.194, 5.024, 8.974], [2.091, 2.998, 2.414], [7.937, 10.429, 2.35], [9.84, 4.325, 2.163], [7.161, 4.728, 3.182], [6.089, 9.216, 0.099], [6.311, 2.483, 8.712], [5.897, 6.357, 8.102], [0.256, 10.423, 10.138], [1.493, 0.444, 3.7], [4.932, 11.247, 9.535], [3.1, 6.07, 7.753], [3.72, 7.508, 0.806], [3.618, 3.152, 7.22], [7.662, 5.011, 6.157], [9.742, 8.266, 6.983], [1.789, 8.713, 2.949], [6.757, 1.577, 3.657]]}}, "run_times": ["melt and quench on the learned potential PET-MAD-S 1.6 (with VASP's single points, to correct its pressure), 6 runs (98 to 103 atoms): 6,638 to 7,495 s each on 4 vCPUs (AMD EPYC).", "r²SCAN+rVV10 relaxation in VASP, 6 runs (98 to 103 atoms): 307 to 1,098 s each on 16 vCPUs (AMD EPYC, Intel Xeon).", "r²SCAN response to a field in VASP, 4 runs (98 to 103 atoms): 1,073 to 1,875 s each on 16 vCPUs (AMD EPYC).", "r²SCAN+rVV10 force constants in VASP, 4 runs (98 to 103 atoms): 464 to 950 s each on 16 vCPUs (AMD EPYC).", "r²SCAN+rVV10 elastic constants in VASP, 6 runs (98 to 103 atoms): 675 to 4,023 s each on 16 vCPUs (AMD EPYC, Intel Xeon).", "HSE06 levels in VASP, 4 runs (98 to 103 atoms): 157 to 263 s each on 16 vCPUs (AMD EPYC).", "r²SCAN optical spectrum in VASP, 4 runs (98 to 103 atoms): 373 to 723 s each on 16 vCPUs (AMD EPYC, Intel Xeon).", "r²SCAN response to a field in VASP (again, by damped steps, as the Born charges had missed their sum rule) (98 atoms): 2,482 s on 16 vCPUs (AMD EPYC)."]}